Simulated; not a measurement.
{"material": "amorphous SiO₂/largely crystalline HfO₂ with an oxide layer of 75% B and 25% Zr", "family": "dipole layers between amorphous silica and largely crystalline hafnia", "design": {"dopant": "B", "codopant": "Zr", "share": 25}, "added_cations_1e14_per_cm2": {"B": 5.44, "Zr": 1.81}, "method": "Learned potentials made this structure. NEP89 quenched the two films, and PET-MAD relaxed them, and then, with every mass set to 25 u, melted the middle of the stack at 5000 K, held it at 3200 K for 4.5 ps, cooled it to 1400 K in 9 ps and then to 100 K, and relaxed it. r²SCAN at 500 eV (PAW, Γ point, dipole correction) then relaxed it for up to 12 steps, towards 0.12 eV/Å. Atoms tagged 0 stayed where the potentials put them, and those tagged 2 moved as one body. The undoped stacks' and crystalline oxides' values were calculated beforehand in the DFT code, with the same PAW files. A threshold shift is the vacuum step of a blank, which is the same stack with a layer of HfO₂, less this stack's.", "check_against_measurements": "This method missed its check: for six elements, differences between mean shifts were 0.32 V off, where 0.25 was allowed and predicting no change gives 0.44. That supports a large change's direction, and not its size. The other quantities are unchecked. No measured shift was compared for B. No measured shift was compared for Zr.", "limits": "There is no silicon channel, gate metal or fixed charge, and the layer was put at the interface by hand. The potentials have no explicit long-range electrostatics. PET-MAD's energies favour large dipoles more than r²SCAN's do, so it probably exaggerates differences between layers. The slab's free faces can set its gap. The melt's height is fixed by an assumed volume for each oxide, which the added thickness mostly repeats.", "note": "This is one small glass. Its step scatters from glass to glass by 0.6 to 1.2 V, depending on the layer, so only the mean of many is a prediction. A state's shares are as the DFT code divides it among the atoms, and another division would give other shares.", "zero_of_the_shifts": "The blank only adds HfO₂ to HfO₂, which should shift nothing, yet its vacuum step lies 0.26 ± 0.05 V from that of the stack with no layer, for an unknown cause. So the zero of these shifts is unsure by about that much, and those from the blank were mostly more negative than the measured ones. This layer's mean shift is negative from the blank and positive from the stack with no layer, so the calculation doesn't show which way it moves a threshold.", "threshold_shift_of_all_cells_V": {"mean": -0.006, "standard_error": 0.083, "cells": 126, "mean_from_the_stack_with_no_layer": 0.252}, "r2SCAN": {"vacuum_step_hafnia_less_silica_eV": -2.208, "slab_gap_eV": 3.779, "highest_filled_state_shares": {"O": 0.96, "Si": 0.0, "Hf": 0.03, "B": 0.01, "Zr": 0.0}, "lowest_empty_state_shares": {"O": 0.41, "Si": 0.0, "Hf": 0.59, "B": 0.0, "Zr": 0.0}, "threshold_shift_V": 0.746, "largest_force_left_eV_per_angstrom": 0.092, "dopants": {"B": {"effective_coordination_number": 3.14, "oxygen_bond_angstrom": 1.393, "share_of_its_oxygens_on_Si": 0.11, "share_of_its_oxygens_on_Hf": 0.72}, "Zr": {"effective_coordination_number": 4.69, "oxygen_bond_angstrom": 2.045, "share_of_its_oxygens_on_Si": 0.2, "share_of_its_oxygens_on_Hf": 0.6}}, "Si_O_Si_bridges": 43, "oxygens_on_one_Si": 10, "O_O_bonds": 0}, "structure_from_the_learned_potentials": {"cell_angstrom": [10.5, 10.5, 29.0], "elements": "O Si O O O O O O O O O O O Si Si Si O O Si Si O O O O Si Si O Si Si O Si O Si O O O O Si O Si Si O O O Si O O O O O Si O O O O O O O Si O Si O Si O O Si Si Si Si O O O Hf O O Hf Hf O O O O O O O O O O O O Hf O O O Hf O Hf O O O O O O Hf O Hf O O Hf Hf Hf O O Hf O O O Hf Hf O O O O Hf O Hf Hf O Hf O Hf O Hf O O Hf Hf O O O Hf O O O Hf B O O Zr O O O B B B O B O O O O O Zr O B O", "tags": "011001110001000011001101111100011001001110000010100101100001111000110011111211222221112122211112112122211122112122221122112121221122211222111212111111111111111111111", "positions_angstrom": [[9.02, 7.674, 6.221], [8.682, 9.076, 12.203], [3.318, 7.34, 10.77], [6.569, 7.898, 8.83], [5.704, 0.952, 7.872], [0.622, 6.872, 14.778], [5.745, 6.294, 15.187], [2.608, 1.698, 9.924], [7.184, 9.766, 6.283], [5.627, 4.313, 5.655], [6.888, 3.154, 7.539], [9.752, 4.438, 10.283], [9.786, 10.264, 6.18], [10.114, 6.482, 6.559], [3.222, 9.884, 6.501], [6.782, 3.162, 5.911], [8.918, 8.232, 13.536], [10.381, 8.006, 17.603], [4.653, 4.762, 6.92], [9.652, 3.538, 6.195], [5.66, 6.211, 10.561], [0.684, 7.633, 10.61], [3.261, 10.345, 8.053], [5.775, 2.696, 9.947], [4.726, 7.15, 11.518], [1.974, 6.799, 10.078], [1.836, 9.848, 10.272], [10.394, 5.441, 14.38], [9.175, 4.836, 8.817], [6.327, 1.685, 5.42], [5.993, 0.391, 6.348], [6.8, 10.156, 10.01], [0.94, 9.062, 11.338], [0.166, 2.249, 6.054], [3.303, 5.57, 6.496], [1.073, 3.031, 11.624], [5.41, 5.811, 7.886], [2.508, 6.942, 6.913], [1.753, 8.756, 12.7], [5.286, 2.443, 11.486], [7.663, 8.89, 9.481], [2.224, 7.022, 8.505], [3.272, 8.268, 6.42], [9.987, 6.098, 8.151], [8.67, 9.215, 6.711], [1.891, 0.118, 5.879], [8.291, 8.229, 10.839], [4.352, 3.371, 7.757], [5.202, 0.826, 11.719], [10.084, 5.055, 5.748], [0.534, 0.724, 6.583], [0.055, 5.112, 12.793], [1.067, 7.062, 6.201], [2.385, 0.994, 12.579], [4.461, 6.405, 12.921], [8.748, 9.251, 8.333], [8.274, 3.358, 5.339], [9.363, 3.619, 7.778], [5.638, 2.512, 8.345], [3.798, 3.05, 11.713], [6.146, 10.047, 11.501], [5.352, 8.646, 11.728], [0.481, 4.506, 11.335], [4.597, 10.316, 5.78], [0.81, 0.624, 8.212], [6.348, 6.304, 9.086], [2.439, 2.2, 11.468], [4.285, 6.304, 14.541], [2.168, 0.381, 9.102], [7.698, 5.417, 9.081], [7.44, 10.099, 12.5], [1.686, 5.288, 10.572], [2.378, 3.652, 15.994], [2.24, 4.468, 17.96], [6.931, 9.003, 19.972], [1.998, 0.841, 23.228], [2.019, 9.667, 19.466], [0.534, 3.73, 19.961], [3.747, 7.24, 23.66], [3.747, 10.047, 23.6], [7.246, 10.049, 23.608], [7.249, 1.99, 23.659], [3.748, 4.798, 23.606], [7.106, 1.219, 19.876], [7.228, 4.151, 19.967], [3.98, 8.65, 19.914], [8.988, 4.844, 21.652], [10.324, 6.227, 19.35], [8.996, 7.566, 21.844], [8.997, 0.844, 23.23], [5.496, 10.092, 21.647], [6.273, 3.084, 12.604], [5.619, 7.048, 18.868], [5.363, 4.829, 19.4], [5.826, 4.532, 17.557], [1.998, 6.092, 23.233], [1.772, 7.434, 18.958], [3.613, 2.256, 17.111], [8.987, 10.093, 21.646], [6.95, 3.644, 14.828], [7.246, 4.8, 23.614], [5.497, 4.844, 21.651], [5.499, 0.842, 23.232], [1.044, 2.352, 17.191], [7.113, 8.66, 17.955], [3.466, 0.732, 19.416], [3.747, 1.988, 23.658], [0.248, 3.428, 22.132], [9.705, 2.761, 16.68], [1.861, 5.495, 19.593], [1.995, 4.84, 21.65], [1.699, 9.646, 17.494], [3.75, 8.678, 22.129], [1.998, 2.313, 21.841], [5.498, 7.565, 21.847], [1.995, 10.088, 21.645], [1.927, 8.623, 14.574], [9.129, 4.418, 19.343], [0.245, 10.048, 23.598], [0.248, 7.24, 23.658], [3.8, 6.231, 19.936], [0.158, 8.718, 19.959], [0.248, 8.677, 22.128], [8.924, 1.167, 15.864], [7.248, 3.433, 22.135], [9.046, 0.64, 19.664], [7.249, 7.242, 23.661], [3.748, 3.429, 22.132], [0.808, 0.874, 19.53], [5.531, 0.101, 19.658], [0.249, 1.989, 23.657], [8.996, 6.094, 23.236], [5.5, 2.316, 21.846], [8.649, 9.938, 18.274], [9.138, 7.84, 15.453], [5.499, 6.093, 23.236], [8.998, 2.317, 21.844], [0.246, 4.798, 23.603], [5.512, 9.876, 17.772], [2.215, 2.335, 18.906], [9.197, 2.42, 18.641], [1.998, 7.562, 21.843], [3.722, 3.567, 19.941], [7.247, 8.682, 22.132], [6.107, 3.001, 13.983], [3.031, 0.006, 14.701], [0.378, 4.175, 15.345], [4.642, 1.018, 15.921], [8.807, 4.498, 17.35], [5.034, 2.263, 14.471], [10.069, 9.821, 11.753], [4.486, 7.377, 19.544], [7.818, 0.35, 15.923], [2.546, 1.112, 13.935], [7.797, 7.089, 16.887], [0.322, 7.574, 18.98], [6.591, 0.93, 16.037], [3.491, 7.632, 15.056], [8.875, 5.816, 14.866], [7.867, 9.458, 15.92], [0.263, 9.241, 15.686], [7.075, 5.187, 16.117], [3.398, 5.018, 15.012], [0.607, 9.026, 17.013], [2.287, 2.248, 14.594]]}, "structure_after_r2SCAN": {"cell_angstrom": [10.5, 10.5, 29.0], "elements": "O Si O O O O O O O O O O O Si Si Si O O Si Si O O O O Si Si O Si Si O Si O Si O O O O Si O Si Si O O O Si O O O O O Si O O O O O O O Si O Si O Si O O Si Si Si Si O O O Hf O O Hf Hf O O O O O O O O O O O O Hf O O O Hf O Hf O O O O O O Hf O Hf O O Hf Hf Hf O O Hf O O O Hf Hf O O O O Hf O Hf Hf O Hf O Hf O Hf O O Hf Hf O O O Hf O O O Hf B O O Zr O O O B B B O B O O O O O Zr O B O", "tags": "011001110001000011001101111100011001001110000010100101100001111000110011111211222221112122211112112122211122112122221122112121221122211222111212111111111111111111111", "positions_angstrom": [[9.02, 7.674, 6.221], [8.766, 9.041, 12.142], [3.377, 7.375, 10.717], [6.569, 7.898, 8.83], [5.704, 0.952, 7.872], [0.877, 6.88, 14.683], [6.021, 6.334, 14.969], [2.674, 1.699, 9.878], [7.184, 9.766, 6.283], [5.627, 4.313, 5.655], [6.888, 3.154, 7.539], [9.808, 4.433, 10.258], [9.786, 10.264, 6.18], [10.114, 6.482, 6.559], [3.222, 9.884, 6.501], [6.782, 3.162, 5.911], [9.047, 8.134, 13.414], [10.595, 8.078, 17.37], [4.653, 4.762, 6.92], [9.652, 3.538, 6.195], [5.694, 6.212, 10.568], [0.751, 7.58, 10.658], [3.261, 10.345, 8.053], [5.815, 2.694, 9.936], [4.772, 7.194, 11.478], [2.038, 6.78, 10.067], [1.865, 9.824, 10.247], [10.646, 5.465, 14.256], [9.175, 4.836, 8.817], [6.327, 1.685, 5.42], [5.993, 0.391, 6.348], [6.84, 10.17, 10.012], [1.018, 9.031, 11.335], [0.166, 2.249, 6.054], [3.303, 5.57, 6.496], [1.152, 3.012, 11.584], [5.41, 5.811, 7.886], [2.508, 6.942, 6.913], [1.898, 8.76, 12.662], [5.376, 2.463, 11.48], [7.667, 8.888, 9.466], [2.224, 7.022, 8.505], [3.272, 8.268, 6.42], [9.987, 6.098, 8.151], [8.67, 9.215, 6.711], [1.891, 0.118, 5.879], [8.332, 8.214, 10.793], [4.352, 3.371, 7.757], [5.322, 0.857, 11.784], [10.084, 5.055, 5.748], [0.534, 0.724, 6.583], [0.247, 5.173, 12.675], [1.067, 7.062, 6.201], [2.49, 0.943, 12.47], [4.474, 6.458, 12.87], [8.748, 9.251, 8.333], [8.274, 3.358, 5.339], [9.363, 3.619, 7.778], [5.638, 2.512, 8.345], [3.877, 3.047, 11.708], [6.226, 10.059, 11.514], [5.4, 8.678, 11.726], [0.588, 4.487, 11.243], [4.597, 10.316, 5.78], [0.81, 0.624, 8.212], [6.348, 6.304, 9.086], [2.526, 2.198, 11.417], [4.497, 6.35, 14.486], [2.168, 0.381, 9.102], [7.698, 5.417, 9.081], [7.537, 10.061, 12.492], [1.8, 5.238, 10.468], [2.634, 3.637, 15.818], [2.475, 4.502, 17.736], [7.147, 9.065, 19.707], [2.23, 0.901, 22.964], [2.251, 9.688, 19.203], [0.77, 3.768, 19.714], [3.979, 7.3, 23.396], [3.979, 10.106, 23.336], [7.478, 10.108, 23.344], [7.481, 2.05, 23.394], [3.98, 4.857, 23.341], [7.326, 1.283, 19.621], [7.461, 4.205, 19.711], [4.219, 8.697, 19.648], [9.22, 4.904, 21.388], [10.562, 6.268, 19.082], [9.228, 7.625, 21.58], [9.229, 0.903, 22.966], [5.728, 10.152, 21.382], [6.413, 3.147, 12.521], [5.837, 7.108, 18.587], [5.589, 4.881, 19.147], [6.055, 4.544, 17.326], [2.23, 6.151, 22.968], [2.007, 7.495, 18.685], [3.835, 2.249, 16.975], [9.218, 10.152, 21.382], [7.283, 3.624, 14.694], [7.477, 4.859, 23.35], [5.728, 4.903, 21.387], [5.731, 0.902, 22.968], [1.256, 2.378, 16.999], [7.31, 8.723, 17.698], [3.68, 0.755, 19.225], [3.979, 2.047, 23.394], [0.48, 3.488, 21.868], [9.933, 2.762, 16.426], [2.09, 5.548, 19.334], [2.227, 4.899, 21.386], [1.916, 9.716, 17.223], [3.981, 8.737, 21.865], [2.23, 2.373, 21.576], [5.73, 7.624, 21.583], [2.227, 10.148, 21.381], [2.187, 8.635, 14.513], [9.361, 4.44, 19.078], [0.477, 10.107, 23.334], [0.48, 7.3, 23.394], [4.021, 6.286, 19.669], [0.388, 8.75, 19.716], [0.48, 8.736, 21.864], [9.192, 1.144, 15.623], [7.48, 3.493, 21.871], [9.268, 0.678, 19.408], [7.481, 7.301, 23.396], [3.98, 3.488, 21.868], [1.023, 0.887, 19.286], [5.746, 0.183, 19.412], [0.481, 2.048, 23.393], [9.228, 6.154, 22.971], [5.732, 2.375, 21.582], [8.87, 9.98, 18.028], [9.38, 7.834, 15.312], [5.73, 6.152, 22.972], [9.23, 2.376, 21.58], [0.478, 4.858, 23.339], [5.72, 10.007, 17.5], [2.433, 2.359, 18.698], [9.421, 2.449, 18.389], [2.229, 7.622, 21.578], [3.963, 3.615, 19.703], [7.479, 8.742, 21.868], [6.334, 3.058, 13.903], [3.323, -0.017, 14.537], [0.641, 4.172, 15.161], [4.889, 1.017, 15.771], [9.057, 4.515, 17.107], [5.227, 2.419, 14.445], [10.15, 9.8, 11.729], [4.705, 7.427, 19.27], [8.073, 0.346, 15.65], [2.764, 1.064, 13.8], [8.04, 7.104, 16.749], [0.554, 7.617, 18.726], [6.851, 0.925, 15.69], [3.737, 7.65, 15.101], [9.13, 5.817, 14.742], [8.099, 9.449, 15.712], [0.458, 9.305, 15.449], [7.331, 5.216, 15.92], [3.662, 5.042, 14.948], [0.801, 9.108, 16.776], [2.544, 2.203, 14.461]]}, "run_times": ["melt and quench of 2 cells with the learned potential PET-MAD, 64 runs (165 atoms): 2,003 to 8,393 s each on 4 vCPUs (AMD EPYC, Intel Xeon).", "r²SCAN relaxation, 128 runs (165 atoms): 113 to 844 s each on 16 vCPUs (AMD EPYC, Intel Xeon).", "HSE06 single point, 4 runs (165 atoms): 447 to 680 s each on 16 vCPUs (AMD EPYC, Intel Xeon)."]}